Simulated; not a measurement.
{"step": "H2* → 2 H*", "covered_by": "(EtCp)*, 2 in the cell, or 1.2 a nm²", "abbreviations": {"EtCp": "ethylcyclopentadienyl, C7H9"}, "face": "Ir(111)", "about": "Part of a network of reactions for the thermal atomic layer deposition of Ir on itself. The slab was cut from the crystal at rev-vdW-DF2's lattice (a = 3.859 Å), and is 11.1 Å thick, with its lowest 67% of atoms held. In rev-vdW-DF2's tests of this slab with Cl, CO and an adatom, a finer k-mesh than the energies' moved an energy of adsorption by up to 0.02 eV (1.0%), a wider cell (where the site was the same) by 0.05 eV (2.3%), and more held layers by 0.06 eV (2.9%), where the percentages are of those energies' mean size.", "method": "Plane-wave PAW DFT in our DFT code. rev-vdW-DF2 made the structures and vibrations, from starts that learned potentials proposed, and r²SCAN+rVV10, optB88-vdW and RPBE are single points on those structures. optB88-vdW is close kin to rev-vdW-DF2, so their agreement shows little. RPBE has no dispersion, so it binds large fragments too weakly, to the slab and to each other. A star marks what is adsorbed. Energies are electronic, with no zero-point energy unless they say so. PET-MAD ran with D3 dispersion. The slab is Ir150, with its lowest 100 atoms held, in a cell of 1.61 nm² by 27.5 Å, with a dipole correction. Its k-mesh is 2×2 shifted for structures and 3×3 shifted for energies, which are extrapolated from a Gaussian smearing of 0.2 eV. Each energy had a search for lower electronic states. rev-vdW-DF2's also tested for a magnet, and the other methods have spin only where it found one. In a bond or a structure the slab's atoms are marked (s) and the layer's (l), and z is from the slab's highest atom under the layer alone. Atoms count as bonded within 1.22 times the sum of their covalent radii plus 0.1 Å, and hollows of different stacking aren't told apart. Wavenumbers are with the slab held still, so by the reduced mass the stretch of a bond to one of its atoms is too low, by up to about half where that atom is much the lighter. The layer is held still too, so the stretch of a heavy atom's bond to one of its light atoms can be several times too low. The layer's copies are spectators, and whatever the equation names is added to them. Every structure has that same count, which stay whole on the slab but are arranged anew, and its energy is taken against the layer alone, as its own search arranged it, which needn't be the lowest way. What is added can squeeze the spectators into the rest of a small cell, which can cost more than on a wide face at this coverage. Only a metal atom that is added, bare or in a complex, may bond to spectators, and not if one of its ligands is their like. Any other bond to one counts as another species, and so as another step. Whether such a layer would form, or last at a process's temperature, isn't tested here. Each reactant and product is at its lowest found, in a cell of its own with the whole layer. But H2* was sought by landing the free molecule, so a lower form may lie behind a barrier. A path may pass through such a form, and the values still count from the given one.", "the_layer_alone_in_rev-vdW-DF2": {"copies_by_their_bonds": {"C to 1 Ir (×5)": 2}}, "search": "The learned potential PET-MAD began 18 scans and 40 guesses with the bonds half made, tried tops in 80 further arrangements of the spectators, and refined the lowest. DFT tried 4 of its lowest paths, and a lower one may exist. Moves between sites, of the spectators too, are taken to be faster than the step.", "known_errors": ["Against 15 barriers of small molecules on Ru, Rh, Ir and NiAl, derived from measurements (three are those of functionals that match molecular beams, one of them RPBE), the mean absolute error was 0.41 eV (46% of the mean size) in rev-vdW-DF2, 0.50 (55%) in r²SCAN+rVV10, 0.35 (39%) in optB88-vdW and 0.16 (18%) in RPBE. On average rev-vdW-DF2 put the 7 from the gas 0.56 eV (77%) too low, the 5 splittings on the surface 0.29 eV (31%) too low and the 3 recombinations 0.28 eV (22%) too high. In rev-vdW-DF2, 29 differences between them of over 0.2 eV (0.87 on average) were 58% off, and 86% had the right sign. So rev-vdW-DF2 missed our pass mark (0.2 eV and 25%, with differences under 50% off and 85% right in sign). RPBE met it. Trends between faces are barely tested. No measured case had a halogen, a precursor or a large ligand, or was on Mo or a silicide.", "That check is of clean faces. Among spectators only two values were checked, water's binding among O on Ru and CO's barrier to burning among O on Rh (with 0.44 of a layer, against the measured 0.5), and the mean absolute error was 0.18 eV (20% of the mean size) in rev-vdW-DF2, 0.33 (37%) in r²SCAN+rVV10, 0.18 (21%) in optB88-vdW and 0.27 (30%) in RPBE. These are too few for a pass.", "A lower arrangement may exist. A fragment that is no step's reactant has seldom had such a start.", "Of 161 random states and tops on covered faces, a search twice as long from another seed found one lower by over 0.1 eV for 29 (18%), by 1.12 eV at most, and only a higher one for 25. It found one for 1 of the 2 that had none.", "In 14 random cases with no spin in the narrower cells, VASP's r²SCAN+rVV10 gave the saddles' heights over their two ends within 0.008 eV of this program's on average (1.0% of their mean size), and 0.04 eV at worst."], "outcome": "The top is a saddle that was converged on DFT's forces, with a negative curvature along its mode. DFT relaxations from its two sides gave the structures before and after it. Those could stop at 0.05 eV/Å, so either may be a shelf and no true minimum. The saddle's mode hardly changes the reacting H–H distance, so it's mainly another motion, such as a turn, a slide or an approach to the slab.", "top_above_the_reactants_eV": {"covered": {"rev-vdW-DF2": 0.14, "r²SCAN+rVV10": 0.06, "optB88-vdW": 0.16, "RPBE": 0.27, "range": "0.21 eV, 133% of their mean size (0.10 eV without RPBE)"}, "clean": {"rev-vdW-DF2": 0.06, "r²SCAN+rVV10": 0.0, "optB88-vdW": 0.07, "RPBE": 0.16}}, "top_above_the_free_molecule_eV": {"covered": {"rev-vdW-DF2": 0.05, "r²SCAN+rVV10": -0.03, "optB88-vdW": 0.05, "RPBE": 0.29, "range": "0.32 eV, 305% of their mean size (0.08 eV without RPBE)", "signs": "too near zero to tell"}, "clean": {"rev-vdW-DF2": 0.01, "r²SCAN+rVV10": -0.06, "optB88-vdW": 0.01, "RPBE": 0.18}}, "top_above_the_products_eV": {"covered": {"rev-vdW-DF2": 0.74, "r²SCAN+rVV10": 0.9, "optB88-vdW": 0.6, "RPBE": 0.71, "range": "0.30 eV, 41% of their mean size (0.30 eV without RPBE)"}, "clean": {"rev-vdW-DF2": 1.01, "r²SCAN+rVV10": 1.19, "optB88-vdW": 0.95, "RPBE": 0.93}}, "reaction_energy_eV": {"covered": {"rev-vdW-DF2": -0.6, "r²SCAN+rVV10": -0.83, "optB88-vdW": -0.44, "RPBE": -0.44, "range": "0.39 eV, 68% of their mean size (0.39 eV without RPBE)", "signs": "agree"}, "clean": {"rev-vdW-DF2": -0.96, "r²SCAN+rVV10": -1.18, "optB88-vdW": -0.88, "RPBE": -0.77}}, "rise_of_the_top_from_the_clean_face_eV": {"rev-vdW-DF2": 0.04, "r²SCAN+rVV10": 0.03, "optB88-vdW": 0.04, "RPBE": 0.1, "range": "0.07 eV, of values near zero (0.01 eV without RPBE)", "signs": "too near zero to tell"}, "rates": {"about": "By transition-state theory, at kT/h over the highest in free energy of the top and the two sides, with no tunnelling, diffusion or count of equivalent paths. Where two fragments meet, a constant is per site, and is to be multiplied by both coverages. The adsorbate's atoms vibrate harmonically on a rigid slab, with imaginary modes and those under 50 cm⁻¹ raised to that, which understates the entropy of what is loosely bound. They leave out the layer's own vibrations and the entropy of its arrangements.", "°C": [200, 300, 400], "forward": {"rev-vdW-DF2_zero_point_change_to_the_top_eV": -0.01, "rev-vdW-DF2_prefactor_over_the_top_at_300_°C_per_s": "1.8e+12", "log10_rate_constant_per_s": {"rev-vdW-DF2": [10.9, 11.1, 11.3], "r²SCAN+rVV10": [11.7, 11.8, 11.9], "optB88-vdW": [10.6, 10.9, 11.1], "RPBE": [9.5, 9.9, 10.3], "range": [2.2, 1.9, 1.6], "range_without_RPBE": [1.1, 0.9, 0.8]}}, "backward": {"rev-vdW-DF2_zero_point_change_to_the_top_eV": 0.02, "rev-vdW-DF2_prefactor_over_the_top_at_300_°C_per_s": "2.2e+14", "log10_rate_constant_per_s": {"rev-vdW-DF2": [6.1, 7.7, 8.8], "r²SCAN+rVV10": [4.4, 6.3, 7.6], "optB88-vdW": [7.6, 8.9, 9.8], "RPBE": [6.4, 7.9, 9.0], "range": [3.2, 2.6, 2.2], "range_without_RPBE": [3.2, 2.6, 2.2]}}, "from_the_gas": {"about": "Of an ideal gas that is trapped at every collision, and then either leaves or takes this step, on 15 sites a nm². It assumes a free way to where the path begins, which may be a ready hole in the layer, so the real chance may be orders of magnitude lower.", "collisions_per_site_and_s_at_10_Pa": [57000.0, 52000.0, 48000.0], "log10_chance_per_collision_if_the_way_in_is_free": {"rev-vdW-DF2": [-1.2, -0.9, -0.8], "r²SCAN+rVV10": [-0.5, -0.4, -0.4], "optB88-vdW": [-1.2, -1.0, -0.8], "RPBE": [-3.7, -3.0, -2.5], "range": [3.2, 2.6, 2.1], "range_without_RPBE": [0.7, 0.6, 0.4]}}}, "in_rev-vdW-DF2": {"apart": {"H2*": "it lies clear of the slab", "H*": "H to 3 Ir"}, "along_the_path": {"before": {"eV_against_the_top_on_the_structures_mesh": -0.13, "parting_H1–H2_Å": 0.75, "bonded": "it lies clear of the slab"}, "top": {"eV_against_the_top_on_the_structures_mesh": 0.0, "parting_H1–H2_Å": 0.77, "bonded": "no bond to the slab"}, "after": {"eV_against_the_top_on_the_structures_mesh": -0.8, "parting_H1–H2_Å": 1.97, "bonded": "H to 2 Ir; H to 1 Ir"}}, "at_the_top": {"bonds_to_the_slab_Å": "none, and the nearest contact is 2.29 Å", "own_bonds_Å": {"H1–H2": 0.77}, "bader_charge_e": 0.01, "bader_charges_e": {"H1": -0.0, "H2": 0.01}, "work_function_eV": {"the_layer_alone": 4.25, "with_it": 4.19}, "wavenumbers_cm-1": "381i 54 217 302 359 3959", "to_the_nearest_spectators_Å": ["H2–H(l) 2.50", "H2–H(l) 2.64"], "structure_Å": "H1 0.00 0.00 2.06; H2 -0.57 0.49 2.20; H(l) 0.83 2.54 2.52; H(l) -1.66 2.90 2.18"}}, "notes": ["Some of the clean face's values are from a cell of another width.", "On the clean face, the saddle's mode hardly changes the reacting H–H distance, so it's mainly another motion, such as a turn, a slide or an approach to the slab."], "doubts": ["Some of these results are doubtful; see the notes after them."], "notes_on_the_results": {"doubts": ["The clean face's top has a second imaginary mode, of 129i cm⁻¹, so a lower structure may lie near."]}, "run_times": ["a search for a fragment's layers with the learned potential PET-MAD (262 atoms): 4,219 s on 16 vCPUs (AMD EPYC).", "anneals by molecular dynamics, and relaxations with a learned potential, and not DFT (182 atoms): 118 s on one shared H100.", "relaxations with a learned potential, and not DFT (182 atoms): 2 s on one shared H100.", "rev-vdW-DF2 relaxation of a slab in our DFT code, 4 runs (182 atoms): 279 to 618 s each on 16 vCPUs (AMD EPYC).", "a run of our DFT code that needed more memory, 3 runs (182 to 184 atoms): 229 to 380 s each on 16 vCPUs (AMD EPYC, Intel Xeon).", "rev-vdW-DF2 single point on a slab in our DFT code, with a search for lower electronic states, 3 runs (182 to 184 atoms): 706 to 1,460 s each on 32 vCPUs (AMD EPYC, Intel Xeon).", "a search for a fragment's poses with the learned potential PET-MAD (152 atoms): 260 s on 16 vCPUs (AMD EPYC).", "a search for a step's saddles with the learned potential PET-MAD, 2 runs (152 to 184 atoms): 2,385 to 3,340 s each on 16 vCPUs (AMD EPYC).", "a search for a fragment's poses among spectators with the learned potential PET-MAD (184 atoms): 536 s on 16 vCPUs (Intel Xeon).", "rev-vdW-DF2 search for a saddle and its ends in our DFT code, with the learned potential PET-MAD choosing the steps (184 atoms): 3,853 s on 16 vCPUs (AMD EPYC).", "r²SCAN+rVV10 single point on a slab in our DFT code, with a search for lower electronic states, 2 runs (182 to 184 atoms): 892 to 2,169 s each on 16 vCPUs (AMD EPYC, Intel Xeon).", "optB88-vdW single point on a slab in our DFT code, with a search for lower electronic states, 2 runs (182 to 184 atoms): 226 to 249 s each on 16 vCPUs (AMD EPYC).", "RPBE single point on a slab in our DFT code, with a search for lower electronic states, 2 runs (182 to 184 atoms): 237 to 694 s each on 16 vCPUs (AMD EPYC, Intel Xeon).", "rev-vdW-DF2 single point on a slab in our DFT code, with a search for lower electronic states (182 atoms): 252 s on 16 vCPUs (Intel Xeon).", "rev-vdW-DF2 force constants of an adsorbate by finite differences in our DFT code (184 atoms): 1,266 s on 16 vCPUs (AMD EPYC)."]}